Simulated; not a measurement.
{"formula": "Ba2FeNbO6", "space_group": "P-3m1", "property": "band gap", "method": {"name": "HSE06, without phonons or spin–orbit coupling", "program": "dft", "known_error": "In our tests on 44 magnetic insulators of 3d metals, HSE06 missed the measured gap, mostly an edge of absorption, by 0.7 eV on average, and was usually too wide."}, "notes": ["The least direct gap is taken within one spin.", "Excitations within a partly filled d shell can absorb light far below this gap.", "The remaining notes are on the crystal's structure and ground state.", "r²SCAN+U can choose the wrong magnetic order, or give one to a crystal that really has none."], "caution": "The crystal's structure or ground state is in some doubt; see the notes after the results.", "values": {"band_gap_eV": 3.0, "gap_type": "between opposite spins", "valence_top_at": "Γ", "conduction_bottom_at": "Γ", "least_direct_gap_eV": 3.07, "least_direct_gap_at": "Γ", "sizes_of_the_largest_moments_within_atomic_spheres_μB": {"Fe": 4.09, "O": 0.11}}, "structure": {"cell": {"a": 5.809, "c": 14.207}, "sites": [["Ba", "2c", 0, 0, 0.2493], ["Ba", "2d", "1/3", "2/3", 0.0949], ["Ba", "2d", "1/3", "2/3", 0.3978], ["Fe", "1a", 0, 0, 0], ["Fe", "2d", "1/3", "2/3", 0.6498], ["Nb", "1b", 0, 0, 0.5], ["Nb", "2d", "1/3", "2/3", 0.844], ["O", "6i", 0.1625, 0.8375, 0.5804], ["O", "6i", 0.1674, 0.8326, 0.9181], ["O", "6i", 0.4854, 0.5146, 0.7519]], "relaxed_in": "r²SCAN+U (U = 2.5 eV on Fe)", "starting_structure": "a calculated one from the Alexandria database"}, "ground_state": {"method": "r²SCAN+U", "program": "dft", "energy_above_hull_meV_per_atom": 22, "band_gap_eV": 2.11, "magnetic_order": "ferrimagnetic", "kind_of_order_is_decided_in_this_method": false}, "notes_on_the_results": {"notes": ["The valence top is in the majority spin, and the conduction bottom in the other.", "The remaining notes are on the crystal's structure and ground state.", "The crystal lies 22 meV per atom above another structure of this formula, one from the Materials Project in space group Fm-3m.", "The magnetic order is undecided, since the lowest states are too close to rank with confidence."]}, "run_times": {"this_property": ["HSE06 single point with band energies (30 atoms, 36 k-points, bands at 3 k-points, spin-polarised): 3.3 min on 16 vCPUs (AMD EPYC)."]}}